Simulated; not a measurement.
{"material": "PdGa on diamond(111)", "family": "contacts to diamond", "design": {"semiconductor": "diamond", "face": "(111)", "contact": "PdGa", "termination": null}, "name": "PdGa on diamond(111)", "semiconductor": "diamond", "semiconductor_face": "(111)", "contact": "PdGa", "contact_structure": "relaxed from COD 8103055", "contact_space_group": "P2_13", "spin": "none, so any magnetic order is left out", "terminating_element": null, "segregated_element": null, "method": "Periodic cells of alternating semiconductor and contact, each with two interfaces and its own orientation of the contact, which takes the strain. The learned potential PET-MAD chose each cell's endings and arrangement. Our DFT code then relaxed all but the semiconductor's middle in r²SCAN (PAW, 480 eV). A barrier joins r²SCAN's Fermi level to the bulk's HSE06 band edges through the electrostatic potential in that middle, with spin–orbit coupling in the valence edge. It and the interface energy are means of the cell's two interfaces. The interface energy is against the bulk semiconductor and the strained contact, whose strain energy is the learned potential's, at the chemical potentials given, which are in the middle of any range that is left free, and against the pure element for any added atoms. That with no reservoir has each cell at the potentials that favour it least, of those that the two crystals allow. A relaxation has settled once its forces are under 0.12 eV/Å and the next step promises under 0.03 eV, or once they are under 0.35 eV/Å and two steps have gained under 0.03 eV.", "check_against_measurements": {"summary": "This method failed its comparison with measurements on such contacts. Against published hole barriers of 38 contacts on bare or terminated diamond, it was 0.62 eV off (root mean square), and 0.31 eV too high on average. The difference between two contacts or terminations was 0.66 eV off, which ties with the 0.67 eV of predicting none. Compounds and interface energies are unchecked. That comparison came before terminated faces were made to keep their order, and a rerun of most of those cases was no better. The calculated gap is 5.30 eV, against a measured 5.47 (as quoted by Baumann and Nemanich, Journal of Applied Physics 83, 2072, 1998). So these values are this method's, and aren't known to be a real contact's.", "properties": {}}, "notes": ["every interface is clean and at 0 K; the search lets the outer 3 to 4 Å of each crystal mix, which for a reactive metal can take up most or all of the contact, as that may be only 11 Å thick", "the search is short and can miss the lowest arrangement, and the barriers have no image lowering or band bending", "the k-mesh is shifted to leave out the zone's centre, so states at a band's very edge aren't sampled; a negative barrier means that the Fermi level lies in the band, and its size is rough", "VASP supplied the band edges' small steps from the k-mesh to the true extrema, and the spin–orbit shift"], "electron_barrier_eV": 4.23, "hole_barrier_eV": 1.07, "hse06_band_gap_eV": 5.3, "interface_energy_J_per_m2": 3.96, "interface_energy_with_no_reservoir_J_per_m2": 4.24, "values_are": "means over the cells", "cells_without_a_result": 0, "barrier_standard_error_eV": 0.08, "barrier_standard_error_is": "from the 0.14 eV by which such a contact's cells usually scatter", "chemical_potentials_against_the_elements_eV": {"C": 0.0, "Pd": -0.66, "Ga": -0.66}, "cells": [{"contact_face": "(111)", "contact_strains_percent": [-4.0, -4.0], "area_angstrom2": 38.4, "formula": "C126Ga20Pd17", "electron_barrier_eV": 4.29, "hole_barrier_eV": 1.01, "interface_energy_J_per_m2": 3.85, "rough_electron_barriers_at_the_semiconductors_upper_and_lower_faces_from_the_field_in_its_middle_eV": [4.22, 4.36], "k_mesh": [6, 6, 1], "largest_force_eV_per_angstrom": 0.307, "relaxation_settled": true, "thickest_mixed_layer_angstrom": 0.0, "contact_atoms": 37, "contact_atoms_over_3.6_angstrom_from_the_semiconductors": 27, "structure_from_the_learned_potential": {"lattice_angstrom": [[-1.259, 6.541, 0.0], [-5.035, -4.361, 0.0], [1.261, 0.722, 32.942]], "species": ["Ga", "Ga", "Ga", "Pd", "Pd", "Pd", "Pd", "Ga", "Ga", "Ga", "Ga", "C", "C", "C", "C", "C", "C", "C", "C", "C", "C", "C", "C", "C", "C", "C", "C", "C", "C", "C", "C", "C", "C", "C", "C", "C", "C", "C", "C", "C", "C", "C", "C", "C", "C", "C", "C", "C", "C", "C", "C", "C", "C", "C", "C", "C", "C", "C", "C", "C", "C", "C", "C", "C", "C", "C", "C", "C", "C", "C", "C", "C", "C", "C", "C", "C", "C", "C", "C", "C", "C", "C", "C", "C", "C", "C", "C", "C", "C", "C", "C", "C", "C", "C", "C", "C", "C", "C", "C", "C", "C", "C", "C", "C", "C", "C", "C", "C", "C", "C", "C", "C", "C", "C", "C", "C", "C", "C", "C", "C", "C", "C", "C", "C", "C", "C", "C", "C", "C", "C", "C", "C", "C", "C", "C", "C", "C", "Pd", "Ga", "Ga", "Ga", "Ga", "Pd", "Pd", "Pd", "Pd", "Ga", "Ga", "Ga", "Ga", "Pd", "Pd", "Pd", "Ga", "Pd", "Ga", "Ga", "Ga", "Pd", "Pd", "Pd", "Ga", "Pd"], "cartesian_positions_angstrom": [[-2.157, 4.766, -13.115], [-3.611, -2.704, -13.113], [-3.059, 0.107, -13.111], [-2.933, 2.504, -12.156], [-0.714, 0.568, -12.156], [-5.183, -0.902, -12.158], [-2.524, -1.458, -10.893], [-3.703, 0.653, -10.516], [-1.366, 5.049, -10.517], [-5.017, 3.006, -10.514], [-1.264, 2.178, -10.144], [-2.519, -1.455, -8.563], [-3.774, 0.73, -8.464], [-1.258, 5.085, -8.465], [-5.041, 2.909, -8.46], [-1.263, 0.75, -8.44], [-2.5, 2.891, -8.44], [-5.059, -1.466, -8.44], [-3.765, 3.636, -8.046], [-3.781, -0.741, -8.051], [-1.268, -0.719, -8.049], [-5.035, 1.452, -7.984], [-2.517, 1.452, -7.958], [-1.263, 3.631, -7.961], [-5.039, -2.906, -7.957], [-3.774, 3.643, -6.427], [-3.773, -0.73, -6.431], [-5.034, 1.458, -6.416], [-1.264, -0.723, -6.429], [-1.258, 3.641, -6.398], [-5.038, -2.906, -6.395], [-2.523, 1.455, -6.398], [-2.522, 4.367, -5.92], [-2.518, -0.002, -5.918], [-0.001, 0.0, -5.913], [-3.775, -2.177, -5.915], [-5.032, 0.002, -5.909], [-3.777, 2.189, -5.912], [-1.263, 2.184, -5.897], [-2.519, 4.364, -4.368], [-2.518, 0.0, -4.366], [-1.254, 6.538, -4.369], [-5.03, 0.002, -4.364], [-3.771, -2.175, -4.366], [-3.78, 2.185, -4.369], [-1.257, 2.182, -4.361], [-5.032, -1.452, -3.85], [-1.258, 5.089, -3.852], [-3.775, 0.731, -3.852], [-5.034, 2.912, -3.853], [-1.254, 0.724, -3.853], [-2.52, 2.909, -3.852], [-2.516, -1.451, -3.849], [-5.036, -1.454, -2.313], [-1.259, 5.088, -2.313], [-3.777, 0.727, -2.313], [-5.036, 2.907, -2.313], [-1.259, 0.727, -2.313], [-2.518, 2.907, -2.313], [-2.518, -1.454, -2.313], [-3.777, -0.727, -1.799], [-5.036, 1.454, -1.799], [-2.518, 1.454, -1.799], [-3.777, 3.634, -1.799], [-5.036, -2.907, -1.799], [-1.259, 3.634, -1.799], [-1.259, -0.727, -1.799], [-3.777, -0.727, -0.257], [-5.036, 1.454, -0.257], [-2.518, 1.454, -0.257], [-3.777, 3.634, -0.257], [-5.036, -2.907, -0.257], [-1.259, 3.634, -0.257], [-1.259, -0.727, -0.257], [-2.518, 0.0, 0.257], [-3.777, 2.18, 0.257], [-1.259, 2.18, 0.257], [-2.518, 4.361, 0.257], [-3.777, -2.18, 0.257], [-5.036, 0.0, 0.257], [-1.259, 6.541, 0.257], [-2.518, 0.0, 1.799], [-3.777, 2.18, 1.799], [-1.259, 2.18, 1.799], [-2.518, 4.361, 1.799], [-3.777, -2.18, 1.799], [-5.036, 0.0, 1.799], [-1.259, 6.541, 1.799], [-1.259, 0.727, 2.313], [-2.518, 2.907, 2.313], [-5.036, -1.454, 2.313], [-1.259, 5.088, 2.313], [-2.518, -1.454, 2.313], [-3.777, 0.727, 2.313], [-5.036, 2.907, 2.313], [-1.259, 0.725, 3.852], [-2.514, 2.906, 3.847], [-5.04, -1.454, 3.856], [-1.254, 5.087, 3.853], [-2.517, -1.451, 3.851], [-3.779, 0.722, 3.85], [-5.036, 2.913, 3.849], [-3.772, 3.639, 4.362], [-5.037, 1.458, 4.361], [-2.517, 1.449, 4.358], [-3.779, -0.728, 4.365], [-5.036, -2.908, 4.367], [-1.263, 3.634, 4.37], [-1.256, -0.729, 4.366], [-3.775, 3.638, 5.901], [-5.042, 1.457, 5.898], [-2.515, 1.442, 5.899], [-3.784, -0.728, 5.914], [-5.04, -2.91, 5.915], [-1.262, 3.64, 5.919], [-1.261, -0.72, 5.922], [-3.775, 2.178, 6.365], [-1.265, 2.179, 6.416], [-3.776, -2.184, 6.415], [-5.038, 0.01, 6.419], [-2.527, -0.011, 6.43], [-2.517, 4.369, 6.425], [-5.039, -4.358, 6.426], [-3.779, 2.177, 7.884], [-1.27, 2.164, 7.998], [-3.76, -2.188, 7.997], [-5.048, 0.009, 8.001], [-2.518, -0.004, 8.04], [-2.52, 4.357, 8.035], [-6.3, 2.177, 8.034], [-3.782, 0.76, 8.416], [-2.552, 2.882, 8.415], [-5.006, 2.883, 8.415], [-5.036, -1.461, 8.439], [-2.515, -1.463, 8.514], [-1.261, 5.092, 8.516], [-1.267, 0.722, 8.517], [-3.775, 2.178, 10.224], [-5.034, -1.459, 10.347], [-5.982, 1.047, 10.648], [-2.39, -1.887, 10.65], [-1.693, 0.825, 10.648], [-1.717, 3.268, 11.979], [-4.494, -3.127, 11.982], [-3.859, -0.157, 11.983], [-1.256, -0.734, 12.884], [-3.776, 2.174, 12.868], [-1.098, 1.601, 13.923], [-3.359, -1.758, 13.925], [-5.613, 0.139, 13.925], [-5.407, 2.554, 14.86], [-3.291, 0.576, 14.862], [-2.634, 3.397, 14.862], [-1.26, -0.734, 15.758], [-5.036, -1.46, 16.059], [-4.866, 0.925, 16.878], [-2.15, 1.858, 16.879], [-4.318, 3.739, 16.881], [-2.888, -0.38, 17.805], [-2.013, 4.224, 17.805], [-0.142, 0.499, 17.807], [-5.038, -1.462, 18.773], [-3.778, 2.172, 18.922]]}, "structure_relaxed_in_r2scan": {"lattice_angstrom": [[-1.259, 6.541, 0.0], [-5.035, -4.361, 0.0], [1.239, 0.699, 32.887]], "species": ["Ga", "Ga", "Ga", "Pd", "Pd", "Pd", "Pd", "Ga", "Ga", "Ga", "Ga", "C", "C", "C", "C", "C", "C", "C", "C", "C", "C", "C", "C", "C", "C", "C", "C", "C", "C", "C", "C", "C", "C", "C", "C", "C", "C", "C", "C", "C", "C", "C", "C", "C", "C", "C", "C", "C", "C", "C", "C", "C", "C", "C", "C", "C", "C", "C", "C", "C", "C", "C", "C", "C", "C", "C", "C", "C", "C", "C", "C", "C", "C", "C", "C", "C", "C", "C", "C", "C", "C", "C", "C", "C", "C", "C", "C", "C", "C", "C", "C", "C", "C", "C", "C", "C", "C", "C", "C", "C", "C", "C", "C", "C", "C", "C", "C", "C", "C", "C", "C", "C", "C", "C", "C", "C", "C", "C", "C", "C", "C", "C", "C", "C", "C", "C", "C", "C", "C", "C", "C", "C", "C", "C", "C", "C", "C", "Pd", "Ga", "Ga", "Ga", "Ga", "Pd", "Pd", "Pd", "Pd", "Ga", "Ga", "Ga", "Ga", "Pd", "Pd", "Pd", "Ga", "Pd", "Ga", "Ga", "Ga", "Pd", "Pd", "Pd", "Ga", "Pd"], "cartesian_positions_angstrom": [[-2.186, 4.801, -13.085], [-3.594, -2.681, -13.097], [-3.053, 0.162, -13.098], [-2.882, 2.568, -12.064], [-0.742, 0.617, -12.054], [-5.16, -0.9, -12.098], [-2.527, -1.424, -10.912], [-3.699, 0.666, -10.516], [-1.39, 5.05, -10.515], [-4.978, 3.042, -10.511], [-1.234, 2.211, -10.109], [-2.521, -1.451, -8.554], [-3.774, 0.733, -8.468], [-1.259, 5.087, -8.463], [-5.038, 2.908, -8.46], [-1.259, 0.75, -8.418], [-2.495, 2.893, -8.429], [-5.058, -1.465, -8.434], [-3.764, 3.637, -8.051], [-3.779, -0.733, -8.05], [-1.267, -0.719, -8.05], [-5.035, 1.453, -8.003], [-2.522, 1.452, -7.954], [-1.261, 3.638, -7.954], [-5.032, -2.909, -7.956], [-3.768, 3.63, -6.434], [-3.781, -0.742, -6.435], [-5.038, 1.45, -6.424], [-1.263, -0.724, -6.426], [-1.259, 3.637, -6.405], [-5.029, -2.916, -6.403], [-2.523, 1.448, -6.398], [-2.518, 4.361, -5.918], [-2.525, -0.008, -5.92], [0.001, -0.003, -5.913], [-3.77, -2.19, -5.917], [-5.036, -0.006, -5.917], [-3.778, 2.177, -5.916], [-1.257, 2.178, -5.901], [-2.522, 4.365, -4.366], [-2.524, -0.004, -4.368], [-1.265, 6.54, -4.366], [-5.035, -0.005, -4.37], [-3.775, -2.182, -4.367], [-3.777, 2.182, -4.368], [-1.261, 2.18, -4.365], [-5.036, -1.458, -3.854], [-1.258, 5.087, -3.856], [-3.782, 0.725, -3.855], [-5.036, 2.904, -3.855], [-1.265, 0.726, -3.854], [-2.518, 2.909, -3.855], [-2.52, -1.455, -3.854], [-5.036, -1.454, -2.313], [-1.259, 5.088, -2.313], [-3.777, 0.727, -2.313], [-5.036, 2.907, -2.313], [-1.259, 0.727, -2.313], [-2.518, 2.907, -2.313], [-2.518, -1.454, -2.313], [-3.777, -0.727, -1.799], [-5.036, 1.454, -1.799], [-2.518, 1.454, -1.799], [-3.777, 3.634, -1.799], [-5.036, -2.907, -1.799], [-1.259, 3.634, -1.799], [-1.259, -0.727, -1.799], [-3.777, -0.727, -0.257], [-5.036, 1.454, -0.257], [-2.518, 1.454, -0.257], [-3.777, 3.634, -0.257], [-5.036, -2.907, -0.257], [-1.259, 3.634, -0.257], [-1.259, -0.727, -0.257], [-2.518, 0.0, 0.257], [-3.777, 2.18, 0.257], [-1.259, 2.18, 0.257], [-2.518, 4.361, 0.257], [-3.777, -2.18, 0.257], [-5.036, 0.0, 0.257], [-1.259, 6.541, 0.257], [-2.518, 0.0, 1.799], [-3.777, 2.18, 1.799], [-1.259, 2.18, 1.799], [-2.518, 4.361, 1.799], [-3.777, -2.18, 1.799], [-5.036, 0.0, 1.799], [-1.259, 6.541, 1.799], [-1.259, 0.727, 2.313], [-2.518, 2.907, 2.313], [-5.036, -1.454, 2.313], [-1.259, 5.088, 2.313], [-2.518, -1.454, 2.313], [-3.777, 0.727, 2.313], [-5.036, 2.907, 2.313], [-1.258, 0.728, 3.854], [-2.519, 2.909, 3.854], [-5.034, -1.45, 3.859], [-1.269, 5.088, 3.855], [-2.522, -1.451, 3.854], [-3.778, 0.727, 3.853], [-5.042, 2.907, 3.854], [-3.78, 3.639, 4.354], [-5.045, 1.45, 4.358], [-2.515, 1.451, 4.359], [-3.777, -0.722, 4.374], [-5.036, -2.904, 4.369], [-1.261, 3.634, 4.368], [-1.266, -0.723, 4.37], [-3.77, 3.638, 5.894], [-5.038, 1.452, 5.897], [-2.514, 1.454, 5.9], [-3.769, -0.723, 5.926], [-5.029, -2.911, 5.921], [-1.26, 3.635, 5.92], [-1.251, -0.728, 5.928], [-3.778, 2.181, 6.362], [-1.256, 2.177, 6.422], [-3.767, -2.182, 6.422], [-5.033, 0.003, 6.424], [-2.51, 0.001, 6.429], [-2.511, 4.361, 6.434], [-5.031, -4.357, 6.436], [-3.778, 2.179, 7.881], [-1.27, 2.168, 8.005], [-3.764, -2.185, 8.004], [-5.036, 0.012, 8.007], [-2.516, -0.004, 8.038], [-2.517, 4.361, 8.036], [-6.295, 2.177, 8.043], [-3.773, 0.755, 8.415], [-2.546, 2.891, 8.421], [-5.008, 2.892, 8.412], [-5.036, -1.456, 8.441], [-2.515, -1.463, 8.51], [-1.254, 5.089, 8.513], [-1.267, 0.723, 8.506], [-3.79, 2.202, 10.241], [-5.026, -1.45, 10.356], [-6.004, 1.064, 10.636], [-2.375, -1.861, 10.64], [-1.704, 0.833, 10.628], [-1.721, 3.319, 11.956], [-4.531, -3.179, 11.946], [-3.816, -0.126, 11.956], [-1.31, -0.727, 13.026], [-3.758, 2.205, 12.906], [-1.118, 1.633, 13.886], [-3.435, -1.749, 13.903], [-5.609, 0.158, 13.885], [-5.426, 2.589, 14.853], [-3.325, 0.568, 14.881], [-2.619, 3.413, 14.883], [-1.259, -0.711, 15.752], [-5.079, -1.452, 16.098], [-4.89, 0.928, 16.872], [-2.194, 1.867, 16.889], [-4.342, 3.764, 16.856], [-2.892, -0.353, 17.791], [-2.055, 4.222, 17.775], [-0.126, 0.507, 17.804], [-5.049, -1.451, 18.775], [-3.826, 2.177, 18.993]]}}, {"contact_face": "(111)", "contact_strains_percent": [-4.0, -4.0], "area_angstrom2": 38.4, "formula": "C126Ga20Pd17", "electron_barrier_eV": 4.3, "hole_barrier_eV": 1.0, "interface_energy_J_per_m2": 3.9, "rough_electron_barriers_at_the_semiconductors_upper_and_lower_faces_from_the_field_in_its_middle_eV": [4.23, 4.36], "k_mesh": [6, 6, 1], "largest_force_eV_per_angstrom": 0.296, "relaxation_settled": true, "thickest_mixed_layer_angstrom": 0.0, "contact_atoms": 37, "contact_atoms_over_3.6_angstrom_from_the_semiconductors": 27, "structure_from_the_learned_potential": {"lattice_angstrom": [[-1.259, 6.541, 0.0], [-5.035, -4.361, 0.0], [2.517, 1.455, 32.951]], "species": ["Ga", "Ga", "Ga", "Pd", "Pd", "Pd", "Pd", "Ga", "Ga", "Ga", "Ga", "C", "C", "C", "C", "C", "C", "C", "C", "C", "C", "C", "C", "C", "C", "C", "C", "C", "C", "C", "C", "C", "C", "C", "C", "C", "C", "C", "C", "C", "C", "C", "C", "C", "C", "C", "C", "C", "C", "C", "C", "C", "C", "C", "C", "C", "C", "C", "C", "C", "C", "C", "C", "C", "C", "C", "C", "C", "C", "C", "C", "C", "C", "C", "C", "C", "C", "C", "C", "C", "C", "C", "C", "C", "C", "C", "C", "C", "C", "C", "C", "C", "C", "C", "C", "C", "C", "C", "C", "C", "C", "C", "C", "C", "C", "C", "C", "C", "C", "C", "C", "C", "C", "C", "C", "C", "C", "C", "C", "C", "C", "C", "C", "C", "C", "C", "C", "C", "C", "C", "C", "C", "C", "C", "C", "C", "C", "Pd", "Ga", "Ga", "Ga", "Ga", "Pd", "Pd", "Pd", "Pd", "Ga", "Ga", "Ga", "Ga", "Pd", "Pd", "Pd", "Ga", "Pd", "Ga", "Ga", "Ga", "Pd", "Pd", "Pd", "Ga", "Pd"], "cartesian_positions_angstrom": [[-2.699, 1.968, -13.11], [-3.242, -0.841, -13.111], [-5.404, 1.036, -13.106], [-1.118, 0.173, -12.156], [-5.59, -1.312, -12.158], [-4.638, 3.306, -12.157], [-3.784, 0.722, -10.88], [-1.169, 5.088, -10.528], [-2.564, 2.806, -10.528], [-2.583, -1.376, -10.527], [-5.042, -2.908, -10.122], [-3.777, 0.727, -8.553], [-1.257, 5.087, -8.481], [-2.522, 2.903, -8.479], [-2.519, -1.452, -8.479], [-1.232, 0.739, -8.439], [-5.039, -1.492, -8.444], [-5.067, 2.925, -8.44], [-5.034, 1.459, -8.031], [-2.514, 1.446, -8.036], [-3.787, -0.73, -8.038], [-3.788, 3.631, -8.011], [-1.255, -0.721, -8.018], [-1.253, 3.625, -8.018], [-5.039, -2.909, -7.898], [-5.028, 1.456, -6.422], [-2.521, 1.453, -6.432], [-3.782, -0.721, -6.43], [-3.779, 3.636, -6.42], [-1.262, 3.636, -6.427], [-1.257, -0.724, -6.428], [-5.034, -2.905, -6.378], [-5.038, 0.003, -5.922], [-3.772, 2.181, -5.917], [-2.521, 0.002, -5.923], [-2.52, 4.364, -5.922], [-6.294, 2.181, -5.907], [-3.776, -2.178, -5.909], [-1.261, 2.182, -5.91], [-3.777, 2.182, -4.366], [-5.038, 0.002, -4.37], [-2.515, -0.001, -4.369], [-2.517, 4.364, -4.37], [-6.294, 2.18, -4.362], [-3.774, -2.172, -4.366], [-1.264, 2.181, -4.363], [-5.037, -1.449, -3.852], [-1.258, 5.09, -3.85], [-3.776, 0.726, -3.859], [-5.033, 2.911, -3.856], [-1.263, 0.726, -3.851], [-2.52, 2.909, -3.851], [-2.517, -1.452, -3.851], [-5.036, -1.454, -2.313], [-1.259, 5.088, -2.313], [-3.777, 0.727, -2.313], [-5.036, 2.907, -2.313], [-1.259, 0.727, -2.313], [-2.518, 2.907, -2.313], [-2.518, -1.454, -2.313], [-3.777, -0.727, -1.799], [-5.036, 1.454, -1.799], [-2.518, 1.454, -1.799], [-3.777, 3.634, -1.799], [-5.036, -2.907, -1.799], [-1.259, 3.634, -1.799], [-1.259, -0.727, -1.799], [-3.777, -0.727, -0.257], [-5.036, 1.454, -0.257], [-2.518, 1.454, -0.257], [-3.777, 3.634, -0.257], [-5.036, -2.907, -0.257], [-1.259, 3.634, -0.257], [-1.259, -0.727, -0.257], [-2.518, 0.0, 0.257], [-3.777, 2.18, 0.257], [-1.259, 2.18, 0.257], [-2.518, 4.361, 0.257], [-3.777, -2.18, 0.257], [-5.036, 0.0, 0.257], [-1.259, 6.541, 0.257], [-2.518, 0.0, 1.799], [-3.777, 2.18, 1.799], [-1.259, 2.18, 1.799], [-2.518, 4.361, 1.799], [-3.777, -2.18, 1.799], [-5.036, 0.0, 1.799], [-1.259, 6.541, 1.799], [-1.259, 0.727, 2.313], [-2.518, 2.907, 2.313], [-5.036, -1.454, 2.313], [-1.259, 5.088, 2.313], [-2.518, -1.454, 2.313], [-3.777, 0.727, 2.313], [-5.036, 2.907, 2.313], [-1.263, 0.728, 3.855], [-2.517, 2.914, 3.853], [-5.037, -1.45, 3.85], [-1.269, 5.09, 3.856], [-2.513, -1.453, 3.85], [-3.772, 0.725, 3.85], [-5.033, 2.915, 3.852], [-5.036, 1.456, 4.352], [-3.772, -0.732, 4.366], [-1.26, 3.636, 4.365], [-2.516, 1.459, 4.364], [-3.775, 3.641, 4.366], [-5.037, -2.901, 4.36], [-1.267, -0.723, 4.374], [-5.038, 1.457, 5.893], [-5.035, -2.905, 5.908], [-1.261, 3.634, 5.911], [-2.517, 1.456, 5.91], [-3.778, -0.721, 5.92], [-1.259, -0.72, 5.922], [-3.778, 3.641, 5.916], [-5.039, 0.0, 6.396], [-6.297, 2.185, 6.396], [-3.774, 2.186, 6.398], [-2.52, 0.01, 6.431], [-2.509, 4.364, 6.429], [-1.259, 2.181, 6.423], [-3.783, -2.181, 6.43], [-5.039, 0.002, 7.948], [-6.299, 2.178, 7.948], [-3.781, 2.183, 7.953], [-1.265, 2.179, 8.014], [-2.524, 0.008, 8.042], [-2.507, 4.357, 8.039], [-3.793, -2.189, 8.04], [-3.82, 0.75, 8.425], [-5.045, 2.861, 8.431], [-1.221, 5.109, 8.43], [-2.521, -1.459, 8.47], [-2.532, 2.89, 8.5], [-5.053, -1.434, 8.495], [-1.241, 0.724, 8.499], [-5.04, 1.452, 10.258], [-2.515, -1.457, 10.37], [-5.168, -1.027, 10.622], [-2.823, 2.571, 10.626], [-0.82, 0.629, 10.627], [-3.7, -2.755, 11.988], [-3.057, 0.215, 11.989], [-2.061, 4.711, 11.989], [-1.261, 2.176, 12.882], [-5.036, 1.452, 12.888], [-3.202, 3.484, 13.93], [-1.421, -0.157, 13.93], [-4.197, -1.155, 13.932], [-4.266, -3.488, 14.871], [-3.405, 1.074, 14.873], [-1.145, 4.591, 14.873], [-1.26, 2.177, 15.767], [-2.521, -1.456, 16.066], [-4.5, -0.117, 16.888], [-3.952, 2.701, 16.89], [-1.631, 6.128, 16.891], [-1.772, 3.762, 17.816], [-4.67, -2.535, 17.816], [-2.382, 0.946, 17.817], [-2.521, -1.457, 18.779], [-5.041, 1.449, 18.933]]}, "structure_relaxed_in_r2scan": {"lattice_angstrom": [[-1.259, 6.541, 0.0], [-5.035, -4.361, 0.0], [2.559, 1.493, 32.907]], "species": ["Ga", "Ga", "Ga", "Pd", "Pd", "Pd", "Pd", "Ga", "Ga", "Ga", "Ga", "C", "C", "C", "C", "C", "C", "C", "C", "C", "C", "C", "C", "C", "C", "C", "C", "C", "C", "C", "C", "C", "C", "C", "C", "C", "C", "C", "C", "C", "C", "C", "C", "C", "C", "C", "C", "C", "C", "C", "C", "C", "C", "C", "C", "C", "C", "C", "C", "C", "C", "C", "C", "C", "C", "C", "C", "C", "C", "C", "C", "C", "C", "C", "C", "C", "C", "C", "C", "C", "C", "C", "C", "C", "C", "C", "C", "C", "C", "C", "C", "C", "C", "C", "C", "C", "C", "C", "C", "C", "C", "C", "C", "C", "C", "C", "C", "C", "C", "C", "C", "C", "C", "C", "C", "C", "C", "C", "C", "C", "C", "C", "C", "C", "C", "C", "C", "C", "C", "C", "C", "C", "C", "C", "C", "C", "C", "Pd", "Ga", "Ga", "Ga", "Ga", "Pd", "Pd", "Pd", "Pd", "Ga", "Ga", "Ga", "Ga", "Pd", "Pd", "Pd", "Ga", "Pd", "Ga", "Ga", "Ga", "Pd", "Pd", "Pd", "Ga", "Pd"], "cartesian_positions_angstrom": [[-2.711, 1.956, -13.1], [-3.254, -0.906, -13.1], [-5.374, 1.009, -13.1], [-1.149, 0.176, -12.115], [-5.568, -1.345, -12.045], [-4.69, 3.236, -12.057], [-3.775, 0.698, -10.904], [-1.137, 5.13, -10.532], [-2.6, 2.786, -10.52], [-2.585, -1.382, -10.53], [-5.084, -2.942, -10.087], [-3.776, 0.729, -8.535], [-1.261, 5.085, -8.478], [-2.527, 2.899, -8.473], [-2.524, -1.45, -8.482], [-1.23, 0.749, -8.423], [-5.038, -1.486, -8.407], [-5.072, 2.921, -8.422], [-5.033, 1.454, -8.039], [-2.52, 1.444, -8.023], [-3.785, -0.72, -8.036], [-3.789, 3.636, -8.027], [-1.26, -0.722, -8.024], [-1.264, 3.626, -8.032], [-5.036, -2.905, -7.857], [-5.038, 1.447, -6.436], [-2.526, 1.456, -6.433], [-3.773, -0.724, -6.432], [-3.782, 3.635, -6.431], [-1.262, 3.63, -6.426], [-1.26, -0.73, -6.433], [-5.044, -2.908, -6.357], [-5.034, -0.006, -5.93], [-3.785, 2.179, -5.928], [-2.516, 0.005, -5.929], [-2.521, 4.359, -5.93], [-6.297, 2.171, -5.901], [-3.778, -2.178, -5.906], [-1.272, 2.182, -5.896], [-3.785, 2.182, -4.373], [-5.038, -0.002, -4.375], [-2.521, 0.002, -4.374], [-2.52, 4.36, -4.372], [-6.289, 2.174, -4.361], [-3.775, -2.17, -4.367], [-1.27, 2.179, -4.356], [-5.04, -1.453, -3.855], [-1.26, 5.083, -3.856], [-3.781, 0.727, -3.861], [-5.036, 2.915, -3.853], [-1.258, 0.72, -3.855], [-2.526, 2.908, -3.855], [-2.518, -1.452, -3.855], [-5.036, -1.454, -2.313], [-1.259, 5.088, -2.313], [-3.777, 0.727, -2.313], [-5.036, 2.907, -2.313], [-1.259, 0.727, -2.313], [-2.518, 2.907, -2.313], [-2.518, -1.454, -2.313], [-3.777, -0.727, -1.799], [-5.036, 1.454, -1.799], [-2.518, 1.454, -1.799], [-3.777, 3.634, -1.799], [-5.036, -2.907, -1.799], [-1.259, 3.634, -1.799], [-1.259, -0.727, -1.799], [-3.777, -0.727, -0.257], [-5.036, 1.454, -0.257], [-2.518, 1.454, -0.257], [-3.777, 3.634, -0.257], [-5.036, -2.907, -0.257], [-1.259, 3.634, -0.257], [-1.259, -0.727, -0.257], [-2.518, 0.0, 0.257], [-3.777, 2.18, 0.257], [-1.259, 2.18, 0.257], [-2.518, 4.361, 0.257], [-3.777, -2.18, 0.257], [-5.036, 0.0, 0.257], [-1.259, 6.541, 0.257], [-2.518, 0.0, 1.799], [-3.777, 2.18, 1.799], [-1.259, 2.18, 1.799], [-2.518, 4.361, 1.799], [-3.777, -2.18, 1.799], [-5.036, 0.0, 1.799], [-1.259, 6.541, 1.799], [-1.259, 0.727, 2.313], [-2.518, 2.907, 2.313], [-5.036, -1.454, 2.313], [-1.259, 5.088, 2.313], [-2.518, -1.454, 2.313], [-3.777, 0.727, 2.313], [-5.036, 2.907, 2.313], [-1.259, 0.728, 3.858], [-2.517, 2.913, 3.859], [-5.032, -1.452, 3.859], [-1.26, 5.092, 3.853], [-2.517, -1.45, 3.854], [-3.773, 0.729, 3.855], [-5.032, 2.913, 3.853], [-5.034, 1.457, 4.361], [-3.77, -0.725, 4.371], [-1.258, 3.64, 4.366], [-2.515, 1.456, 4.369], [-3.776, 3.643, 4.37], [-5.033, -2.905, 4.369], [-1.261, -0.728, 4.372], [-5.034, 1.455, 5.901], [-5.034, -2.905, 5.917], [-1.253, 3.635, 5.914], [-2.516, 1.463, 5.916], [-3.771, -0.726, 5.923], [-1.26, -0.725, 5.925], [-3.774, 3.64, 5.922], [-5.028, -0.005, 6.406], [-6.299, 2.184, 6.405], [-3.773, 2.19, 6.403], [-2.518, 0.015, 6.435], [-2.506, 4.36, 6.438], [-1.256, 2.183, 6.432], [-3.778, -2.183, 6.436], [-5.041, -0.009, 7.961], [-6.301, 2.183, 7.96], [-3.772, 2.179, 7.96], [-1.263, 2.179, 8.011], [-2.522, 0.012, 8.042], [-2.506, 4.354, 8.046], [-3.792, -2.194, 8.042], [-3.811, 0.74, 8.416], [-5.036, 2.866, 8.417], [-1.228, 5.106, 8.428], [-2.524, -1.457, 8.461], [-2.527, 2.888, 8.498], [-5.05, -1.444, 8.49], [-1.242, 0.728, 8.49], [-5.019, 1.428, 10.269], [-2.538, -1.444, 10.38], [-5.194, -1.056, 10.613], [-2.802, 2.575, 10.611], [-0.811, 0.63, 10.599], [-3.746, -2.789, 11.959], [-3.008, 0.299, 11.956], [-2.045, 4.671, 11.96], [-1.198, 2.186, 13.067], [-5.048, 1.426, 12.929], [-3.198, 3.487, 13.89], [-1.392, -0.18, 13.896], [-4.105, -1.148, 13.902], [-4.216, -3.466, 14.897], [-3.375, 1.054, 14.868], [-1.148, 4.586, 14.9], [-1.244, 2.168, 15.768], [-2.464, -1.45, 16.11], [-4.454, -0.123, 16.87], [-3.907, 2.71, 16.889], [-1.568, 6.136, 16.898], [-1.704, 3.779, 17.783], [-4.645, -2.548, 17.813], [-2.373, 0.95, 17.816], [-2.49, -1.448, 18.789], [-4.973, 1.462, 19.006]]}}, {"contact_face": "(111)", "contact_strains_percent": [-4.0, -4.0], "area_angstrom2": 38.4, "formula": "C126Ga17Pd17", "electron_barrier_eV": 4.11, "hole_barrier_eV": 1.19, "interface_energy_J_per_m2": 4.14, "k_mesh": [6, 6, 1], "largest_force_eV_per_angstrom": 0.336, "relaxation_settled": true, "thickest_mixed_layer_angstrom": 0.0, "contact_atoms": 34, "contact_atoms_over_3.6_angstrom_from_the_semiconductors": 18, "structure_from_the_learned_potential": {"lattice_angstrom": [[-1.259, -6.541, 0.0], [5.035, -4.361, 0.0], [-2.531, -0.009, 31.81]], "species": ["Ga", "Pd", "Ga", "Ga", "Ga", "Pd", "Pd", "Pd", "Ga", "Pd", "C", "C", "C", "C", "C", "C", "C", "C", "C", "C", "C", "C", "C", "C", "C", "C", "C", "C", "C", "C", "C", "C", "C", "C", "C", "C", "C", "C", "C", "C", "C", "C", "C", "C", "C", "C", "C", "C", "C", "C", "C", "C", "C", "C", "C", "C", "C", "C", "C", "C", "C", "C", "C", "C", "C", "C", "C", "C", "C", "C", "C", "C", "C", "C", "C", "C", "C", "C", "C", "C", "C", "C", "C", "C", "C", "C", "C", "C", "C", "C", "C", "C", "C", "C", "C", "C", "C", "C", "C", "C", "C", "C", "C", "C", "C", "C", "C", "C", "C", "C", "C", "C", "C", "C", "C", "C", "C", "C", "C", "C", "C", "C", "C", "C", "C", "C", "C", "C", "C", "C", "C", "C", "C", "C", "C", "C", "Ga", "Ga", "Pd", "Ga", "Ga", "Pd", "Pd", "Pd", "Pd", "Ga", "Ga", "Ga", "Ga", "Pd", "Pd", "Pd", "Ga", "Pd", "Ga", "Ga", "Ga", "Pd", "Pd", "Pd"], "cartesian_positions_angstrom": [[2.523, -8.72, -12.91], [0.004, -1.455, -12.861], [1.353, -3.36, -11.878], [-0.284, -5.87, -11.879], [2.713, -6.033, -11.879], [3.99, -8.05, -10.786], [3.62, -3.785, -10.784], [1.201, -7.78, -10.783], [-0.003, -1.452, -10.375], [1.26, -5.085, -10.06], [3.782, -3.645, -8.547], [3.785, -7.984, -8.547], [1.243, -7.995, -8.547], [-0.002, -1.45, -8.434], [0.035, -5.791, -8.394], [2.48, -5.791, -8.388], [1.256, -3.672, -8.39], [3.777, -9.44, -8.078], [2.508, -7.272, -8.082], [2.526, -2.914, -8.076], [3.766, -5.076, -8.009], [0.012, -7.261, -8.009], [-0.006, -2.916, -8.009], [1.256, -5.084, -7.846], [3.776, -9.446, -6.437], [2.518, -7.275, -6.438], [2.519, -2.904, -6.434], [3.77, -5.082, -6.421], [-0.005, -2.916, -6.422], [0.005, -7.268, -6.421], [1.26, -5.09, -6.344], [2.519, -8.726, -5.936], [1.257, -2.184, -5.924], [3.773, -6.542, -5.924], [-1.26, -6.54, -5.924], [1.262, -6.552, -5.897], [-0.005, -4.361, -5.896], [2.521, -4.354, -5.895], [3.777, -6.54, -4.372], [2.522, -8.724, -4.374], [1.263, -2.183, -4.372], [-1.256, -6.542, -4.37], [1.267, -6.552, -4.358], [-0.004, -4.363, -4.357], [2.526, -4.355, -4.356], [3.782, -3.633, -3.851], [1.264, -8.001, -3.851], [0.002, -5.82, -3.853], [3.778, -7.992, -3.852], [2.523, -5.815, -3.852], [1.26, -3.632, -3.853], [0.002, -1.457, -3.858], [3.777, -3.634, -2.313], [1.259, -7.995, -2.313], [0.0, -5.814, -2.313], [3.777, -7.995, -2.313], [2.518, -5.814, -2.313], [1.259, -3.634, -2.313], [0.0, -1.454, -2.313], [3.777, -9.448, -1.799], [2.518, -7.268, -1.799], [1.259, -5.088, -1.799], [0.0, -2.907, -1.799], [3.777, -5.088, -1.799], [2.518, -2.907, -1.799], [0.0, -7.268, -1.799], [3.777, -9.448, -0.257], [2.518, -7.268, -0.257], [1.259, -5.088, -0.257], [0.0, -2.907, -0.257], [3.777, -5.088, -0.257], [2.518, -2.907, -0.257], [0.0, -7.268, -0.257], [0.0, -4.361, 0.257], [3.777, -6.541, 0.257], [2.518, -4.361, 0.257], [1.259, -2.18, 0.257], [0.0, 0.0, 0.257], [2.518, -8.722, 0.257], [1.259, -6.541, 0.257], [0.0, -4.361, 1.799], [3.777, -6.541, 1.799], [2.518, -4.361, 1.799], [1.259, -2.18, 1.799], [0.0, 0.0, 1.799], [2.518, -8.722, 1.799], [1.259, -6.541, 1.799], [1.259, -3.634, 2.313], [0.0, -1.454, 2.313], [3.777, -3.634, 2.313], [1.259, -7.995, 2.313], [0.0, -5.814, 2.313], [3.777, -7.995, 2.313], [2.518, -5.814, 2.313], [1.254, -3.627, 3.853], [-0.003, -1.45, 3.852], [3.78, -3.636, 3.852], [1.256, -7.99, 3.852], [-0.005, -5.803, 3.856], [3.768, -7.993, 3.852], [2.511, -5.81, 3.858], [2.523, -2.906, 4.353], [-0.004, -7.258, 4.357], [-0.012, -2.906, 4.359], [2.511, -7.264, 4.37], [3.775, -5.091, 4.369], [1.256, -5.075, 4.372], [3.771, -9.441, 4.379], [2.525, -2.908, 5.893], [-0.007, -2.915, 5.901], [-0.006, -7.258, 5.898], [2.509, -7.263, 5.922], [3.773, -5.089, 5.919], [3.775, -9.451, 5.928], [1.257, -5.084, 5.92], [1.259, -2.179, 6.354], [5.031, -4.361, 6.429], [1.25, -6.534, 6.42], [2.517, -4.359, 6.419], [3.772, -6.546, 6.422], [-0.003, -4.367, 6.43], [2.52, -8.719, 6.425], [1.252, -2.182, 7.876], [2.514, -4.359, 8.016], [1.25, -6.546, 8.015], [3.773, -6.543, 8.018], [-1.26, -6.546, 8.035], [-0.006, -4.355, 8.035], [2.509, -8.723, 8.032], [0.017, -1.473, 8.41], [1.227, -8.009, 8.409], [1.259, -3.61, 8.412], [2.51, -5.816, 8.482], [3.77, -7.991, 8.508], [-0.001, -5.817, 8.505], [3.767, -3.635, 8.507], [1.254, -2.184, 10.063], [3.842, -7.844, 10.632], [2.515, -5.82, 10.632], [3.602, -3.658, 10.631], [0.101, -5.958, 10.632], [1.52, -8.061, 12.001], [-0.087, -1.204, 12.0], [1.074, -3.84, 12.002], [3.775, -9.458, 12.948], [2.514, -5.822, 13.027], [-0.26, -2.967, 13.952], [2.688, -3.11, 13.953], [0.076, -7.032, 13.952], [1.122, -4.857, 14.954], [2.371, -7.505, 14.958], [4.042, -5.102, 14.959], [3.771, -9.456, 15.873], [1.253, -2.189, 16.127], [1.003, -6.582, 16.936], [3.924, -6.748, 16.936], [2.602, -4.141, 16.936], [2.381, -8.52, 17.93], [4.909, -4.583, 17.933], [0.238, -4.363, 17.936]]}, "structure_relaxed_in_r2scan": {"lattice_angstrom": [[-1.259, -6.541, 0.0], [5.035, -4.361, 0.0], [-2.515, 0.009, 31.777]], "species": ["Ga", "Pd", "Ga", "Ga", "Ga", "Pd", "Pd", "Pd", "Ga", "Pd", "C", "C", "C", "C", "C", "C", "C", "C", "C", "C", "C", "C", "C", "C", "C", "C", "C", "C", "C", "C", "C", "C", "C", "C", "C", "C", "C", "C", "C", "C", "C", "C", "C", "C", "C", "C", "C", "C", "C", "C", "C", "C", "C", "C", "C", "C", "C", "C", "C", "C", "C", "C", "C", "C", "C", "C", "C", "C", "C", "C", "C", "C", "C", "C", "C", "C", "C", "C", "C", "C", "C", "C", "C", "C", "C", "C", "C", "C", "C", "C", "C", "C", "C", "C", "C", "C", "C", "C", "C", "C", "C", "C", "C", "C", "C", "C", "C", "C", "C", "C", "C", "C", "C", "C", "C", "C", "C", "C", "C", "C", "C", "C", "C", "C", "C", "C", "C", "C", "C", "C", "C", "C", "C", "C", "C", "C", "Ga", "Ga", "Pd", "Ga", "Ga", "Pd", "Pd", "Pd", "Pd", "Ga", "Ga", "Ga", "Ga", "Pd", "Pd", "Pd", "Ga", "Pd", "Ga", "Ga", "Ga", "Pd", "Pd", "Pd"], "cartesian_positions_angstrom": [[2.51, -8.733, -12.924], [0.005, -1.442, -12.863], [1.338, -3.357, -11.894], [-0.266, -5.883, -11.888], [2.726, -6.037, -11.886], [3.995, -8.091, -10.826], [3.587, -3.776, -10.816], [1.218, -7.766, -10.819], [-0.006, -1.466, -10.375], [1.268, -5.085, -10.041], [3.786, -3.648, -8.543], [3.794, -7.991, -8.537], [1.259, -7.982, -8.545], [0.01, -1.454, -8.442], [0.034, -5.803, -8.39], [2.495, -5.794, -8.392], [1.268, -3.662, -8.394], [3.783, -9.447, -8.081], [2.525, -7.267, -8.081], [2.534, -2.904, -8.084], [3.777, -5.082, -8.006], [0.018, -7.267, -8.004], [0.004, -2.918, -8.003], [1.262, -5.086, -7.85], [3.779, -9.442, -6.443], [2.522, -7.271, -6.442], [2.526, -2.907, -6.442], [3.777, -5.077, -6.421], [-0.004, -2.912, -6.421], [0.011, -7.274, -6.419], [1.259, -5.089, -6.34], [2.522, -8.721, -5.943], [1.266, -2.19, -5.929], [3.775, -6.54, -5.931], [-1.251, -6.533, -5.932], [1.264, -6.554, -5.896], [-0.006, -4.357, -5.895], [2.525, -4.354, -5.9], [3.782, -6.541, -4.375], [2.521, -8.721, -4.378], [1.264, -2.178, -4.375], [-1.258, -6.543, -4.375], [1.265, -6.548, -4.356], [-0.006, -4.36, -4.356], [2.527, -4.354, -4.362], [3.781, -3.63, -3.856], [1.264, -7.999, -3.854], [-0.0, -5.817, -3.853], [3.774, -7.994, -3.854], [2.524, -5.813, -3.855], [1.263, -3.632, -3.856], [0.004, -1.454, -3.858], [3.777, -3.634, -2.313], [1.259, -7.995, -2.313], [0.0, -5.814, -2.313], [3.777, -7.995, -2.313], [2.518, -5.814, -2.313], [1.259, -3.634, -2.313], [0.0, -1.454, -2.313], [3.777, -9.448, -1.799], [2.518, -7.268, -1.799], [1.259, -5.088, -1.799], [0.0, -2.907, -1.799], [3.777, -5.088, -1.799], [2.518, -2.907, -1.799], [0.0, -7.268, -1.799], [3.777, -9.448, -0.257], [2.518, -7.268, -0.257], [1.259, -5.088, -0.257], [0.0, -2.907, -0.257], [3.777, -5.088, -0.257], [2.518, -2.907, -0.257], [0.0, -7.268, -0.257], [0.0, -4.361, 0.257], [3.777, -6.541, 0.257], [2.518, -4.361, 0.257], [1.259, -2.18, 0.257], [0.0, 0.0, 0.257], [2.518, -8.722, 0.257], [1.259, -6.541, 0.257], [0.0, -4.361, 1.799], [3.777, -6.541, 1.799], [2.518, -4.361, 1.799], [1.259, -2.18, 1.799], [0.0, 0.0, 1.799], [2.518, -8.722, 1.799], [1.259, -6.541, 1.799], [1.259, -3.634, 2.313], [0.0, -1.454, 2.313], [3.777, -3.634, 2.313], [1.259, -7.995, 2.313], [0.0, -5.814, 2.313], [3.777, -7.995, 2.313], [2.518, -5.814, 2.313], [1.261, -3.63, 3.858], [-0.006, -1.451, 3.857], [3.778, -3.629, 3.855], [1.259, -7.987, 3.858], [-0.004, -5.814, 3.856], [3.774, -7.991, 3.855], [2.513, -5.81, 3.861], [2.524, -2.903, 4.368], [-0.006, -7.261, 4.368], [-0.006, -2.909, 4.367], [2.518, -7.264, 4.376], [3.773, -5.082, 4.375], [1.252, -5.084, 4.375], [3.775, -9.444, 4.375], [2.525, -2.914, 5.907], [-0.007, -2.912, 5.909], [-0.004, -7.264, 5.908], [2.515, -7.266, 5.931], [3.775, -5.087, 5.931], [3.772, -9.447, 5.935], [1.257, -5.092, 5.931], [1.26, -2.184, 6.36], [5.034, -4.358, 6.434], [1.252, -6.545, 6.429], [2.515, -4.363, 6.43], [3.775, -6.544, 6.431], [-0.002, -4.365, 6.432], [2.515, -8.719, 6.439], [1.252, -2.186, 7.872], [2.513, -4.365, 8.023], [1.254, -6.552, 8.024], [3.776, -6.547, 8.028], [-1.258, -6.546, 8.039], [0.002, -4.362, 8.035], [2.514, -8.729, 8.049], [0.015, -1.467, 8.415], [1.233, -8.014, 8.402], [1.258, -3.617, 8.417], [2.512, -5.821, 8.465], [3.78, -8.001, 8.507], [0.0, -5.82, 8.505], [3.773, -3.643, 8.506], [1.232, -2.206, 10.05], [3.832, -7.882, 10.642], [2.52, -5.818, 10.602], [3.617, -3.648, 10.638], [0.082, -5.96, 10.635], [1.544, -8.087, 11.911], [-0.074, -1.17, 11.936], [1.03, -3.855, 11.937], [3.777, -9.438, 13.017], [2.503, -5.834, 13.022], [-0.235, -2.935, 13.939], [2.667, -3.098, 13.914], [0.082, -7.04, 13.919], [1.12, -4.833, 14.914], [2.361, -7.513, 14.933], [4.04, -5.1, 14.912], [3.766, -9.471, 15.84], [1.274, -2.167, 16.104], [1.022, -6.571, 16.922], [3.937, -6.735, 16.889], [2.598, -4.126, 16.904], [2.404, -8.494, 17.89], [4.895, -4.59, 17.889], [0.238, -4.369, 17.881]]}}], "notes_on_the_results": {"notes": ["the search could add or remove atoms at the chemical potentials given, as if from a reservoir, and the interface energy includes what that gained; had the two crystals been their only source, with pure elements left over, the same cells would give 4.24 J/m², or less if those elements reacted in turn"]}, "run_times": ["structure search with the learned potential PET-MAD, 3 runs (160 to 163 atoms): 1,093 to 1,278 s each on 16 vCPUs (AMD EPYC).", "r²SCAN relaxation in our DFT code, 3 runs (160 to 163 atoms): 108 to 168 s each on 16 vCPUs (AMD EPYC, Intel Xeon).", "r²SCAN single point in our DFT code (163 atoms): 464 s on 16 vCPUs (AMD EPYC).", "r²SCAN single point in our DFT code, 2 runs (160 to 163 atoms): 150 to 197 s each on 16 vCPUs (AMD EPYC)."]}